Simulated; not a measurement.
{"formula": "Y3Al5O12", "space_group": "Ia-3d", "property": "a dopant's or impurity's charge states, levels and formation energy", "of": {"defect": "Zr on Al's site", "site": ["Al", "16a", 0, 0, 0]}, "series": ["Guests on Al's site in Y3Al5O12 (Ia-3d)", "Zr on Al's site in different crystals"], "results": {"r²SCAN": {"method": {"name": "r²SCAN supercell at one k-point, searched from several starting structures in PBEsol, corrected for its size, and set against HSE06's band edges, with the energies of the states that are stable or nearly so from a larger supercell of 160 atoms", "program": "VASP 6.6.1 for the supercells and the alignment of the band edges, and our DFT code for the host's permittivities, gap in HSE06 and competing phases, with our own scripts for the search, the relaxations and the size correction", "known_error": "As it's run here, against 33 measured levels of 4d and 5d metals on a site (21 in Si or Ge), this method was 0.18 eV off on average, or 14% of the gap (35% at worst), and mostly too high, where guessing mid-gap is 26% off. Any that it didn't find in the gap (5) count as at its edge. That passed our mark. As it's run here, 16 levels of single donors were 0.12 eV from measured ones on average, or 39% of their mean depth. It gave no value for 4 more, which may be the harder ones. The tests of the method as it's run here weren't blind: the calculation, and our rules for which values count, were refined after results on those cases had been seen, though nothing was fitted to them. With earlier builds and no larger supercell, a blind test missed our pass mark on 20 donors, whose depths were 0.15 eV from measured ones on average (75% of the mean depth). Formation energies were checked only for 8 interstitial 3d metals in Si, and were 0.43 eV (16%) from measured ones on average, and mostly too low.", "formation_energies": "They are VASP's, all lowered by 0.07 eV, which is our DFT code's difference from it on single points at a charge of +1, each with its own elements. That is because VASP's PAW files here are lighter."}, "values": {"host_band_gap_in_HSE06_eV": 6.25, "stable_charges": [1, 0], "further_charges_may_be_stable": true, "transition_levels": [{"charges": "+1/0", "rests_on": "the carrier's orbital in the distorted cell without it, which avoids self-interaction", "above_valence_band_eV": 5.31, "below_conduction_band_eV": 0.94, "kind": "electron localised at the defect"}], "formation_energy_with_fermi_level_at_valence_band_top_eV": {"+1": -3.99, "0": 1.32, "-1": 7.77}, "formation_energy_with_fermi_level_in_mid_gap_eV": -0.86, "growth_for_these_energies": {"favours_the_defect": "most", "chemical_potentials_from_elements_at_0_K_eV": {"Zr": -0.78, "Al": -0.53}, "in_equilibrium_with": ["solid ZrAl₂ from the Materials Project", "solid Y₂Zr₄O₁₁ from our own calculations", "solid Y₄Zr₃O₁₂ from the Materials Project"]}, "unpaired_electrons": {"+1": 0, "0": 1}, "capture_of_a_carrier": {"charge_before": 0, "captures": "hole", "zero_phonon_line_eV": 5.31, "relaxation_energy_eV": 1.08, "mean_phonon_energy_meV": 77, "huang_rhys_factor": 14.0, "classical_barrier_to_nonradiative_capture_eV": 4.14, "emission_peak_if_radiative_eV": 4.23, "emission_width_at_300_K_eV": 0.72}}, "bader_charges": {"method": "Bader's partition of r²SCAN's density in our DFT code, on VASP's structures and spins, in units of e. They are usually much smaller than formal charges.", "by_the_cell's_charge": {"+1": {"guest": 2.69, "atom_that_it_replaces": 2.61, "nearest_neighbours": [{"element": "O", "count": 6, "mean_charge": -1.53, "in_the_perfect_crystal": -1.64}]}}}, "second_code": {"method": "Our DFT code repeated the stable states in r²SCAN as single points on VASP's structures and spins, with its own PAW files and its own energies of the elements. It then searched each for a lower electronic state, with the spin free and the atoms held. The structures, the band edges, any change in a larger supercell and any hydrogen-like estimate are taken from the first calculation, so those aren't checked. For a localised carrier only the closed shell at its structure was repeated, since its energy is taken from that.", "levels_above_valence_band": {"(+1/0)": {"VASP_eV": 5.31, "dft_eV": 5.35, "difference_as_percent_of_the_gap": 0.5}}, "formation_energy_from_the_elements_in_mid_gap": {"VASP_eV": -1.04, "dft_eV": -1.11, "difference_as_percent": -6.5}, "search_by_charge": {"+1": "It found no state more than 0.05 eV lower."}}}, "HSE06": {"method": {"name": "HSE06 supercell at one k-point, with the atoms relaxed from where r²SCAN left them after a search in PBEsol, and corrected for its size, with r²SCAN's changes of energy in a larger supercell of 160 atoms", "program": "Our DFT code, after the semilocal runs in VASP 6.6.1, with our own scripts for the search, the relaxations and the size correction", "known_error": "As it's run here, against 33 measured levels of 4d and 5d metals on a site (21 in Si or Ge), this method was 0.12 eV off on average, or 10% of the gap (32% at worst), and mostly too high, where guessing mid-gap is 26% off. Any that it didn't find in the gap (6) count as at its edge. That passed our mark. As it's run here, 19 levels of single donors were 0.10 eV from measured ones on average, or 32% of their mean depth. It gave no value for 1 more, which may be the harder ones. The tests of the method as it's run here weren't blind: the calculation, and our rules for which values count, were refined after results on those cases had been seen, though nothing was fitted to them. With an earlier build of VASP, no larger supercell and the atoms held, a blind test missed our pass mark on 20 donors, whose depths were 0.13 eV from measured ones on average (59% of the mean depth)."}, "values": {"host_band_gap_eV": 6.28, "stable_charges": [1, 0, -1], "further_charges_may_be_stable": true, "transition_levels": [{"charges": "+1/0", "above_valence_band_eV": 5.84, "below_conduction_band_eV": 0.44}, {"charges": "0/-1", "above_valence_band_eV": 6.01, "below_conduction_band_eV": 0.28}], "capture_of_a_carrier": {"charge_before": 0, "captures": "hole", "zero_phonon_line_eV": 5.84, "relaxation_energy_eV": 1.2, "mean_phonon_energy_meV": 64, "huang_rhys_factor": 18.9, "classical_barrier_to_nonradiative_capture_eV": 4.49, "emission_peak_if_radiative_eV": 4.64, "emission_width_at_300_K_eV": 0.71}}}, "DD-RSH-CAM": {"method": {"name": "DD-RSH-CAM supercell at one k-point, with the atoms relaxed from where r²SCAN left them after a search in PBEsol, and corrected for its size, with r²SCAN's changes of energy in a larger supercell of 160 atoms", "program": "Our DFT code, after the semilocal runs in VASP 6.6.1, with our own scripts for the search, the relaxations and the size correction", "known_error": "As it's run here, against 31 measured levels of 4d and 5d metals on a site (21 in Si or Ge), this method was 0.17 eV off on average, or 13% of the gap (32% at worst), and mostly too high, where guessing mid-gap is 25% off. Any that it didn't find in the gap (6) count as at its edge. That passed our mark. It gave no value for 2 more. As it's run here, 20 levels of single donors were 0.15 eV from measured ones on average, or 50% of their mean depth, and mostly too deep. The tests of the method as it's run here weren't blind: the calculation, and our rules for which values count, were refined after results on those cases had been seen, though nothing was fitted to them. With an earlier build of VASP, no larger supercell and the atoms held, a blind test missed our pass mark on 17 donors, whose depths were 0.19 eV from measured ones on average (79% of the mean depth)."}, "values": {"host_band_gap_eV": 8.08, "stable_charges": [1, 0, -1], "further_charges_may_be_stable": true, "transition_levels": [{"charges": "+1/0", "above_valence_band_eV": 7.13, "below_conduction_band_eV": 0.95}, {"charges": "0/-1", "above_valence_band_eV": 7.28, "below_conduction_band_eV": 0.8}], "capture_of_a_carrier": {"charge_before": 0, "captures": "hole", "zero_phonon_line_eV": 7.13, "relaxation_energy_eV": 1.31, "mean_phonon_energy_meV": 65, "huang_rhys_factor": 20.3, "classical_barrier_to_nonradiative_capture_eV": 6.44, "emission_peak_if_radiative_eV": 5.82, "emission_width_at_300_K_eV": 0.75}}}}, "agreement": "The functionals r²SCAN, HSE06 and DD-RSH-CAM agree that this defect can turn positive (a donor level), but not on whether it can also turn negative (an acceptor level): in r²SCAN it is stable at a charge of +1 and 0; in HSE06 and DD-RSH-CAM at +1, 0 and −1. A level counts here however deep it is, and needn't dope the crystal. Further charges may be stable in each. Of the levels that can be compared, (+1/0) differs most: r²SCAN, HSE06 and DD-RSH-CAM put it 85%, 93% and 88% of the way up their gaps, and differ by 8% of the gap. These results aren't independent: the hybrids start from r²SCAN's structures and spins, or from each other's, and try no other charge, and r²SCAN takes HSE06's band edges.", "formation_energy_from_the_elements_in_mid_gap": {"about": "The guest comes from its element at 0 K, and any atom that it replaces returns to its own, so no compound limits their chemical potentials. The Fermi level is in the middle of HSE06's gap, and each method has its own lowest charge there. The elements have r²SCAN's structures and magnetic orders in each method, but for weak moments and moves worth under 0.05 eV, and any change that r²SCAN found in a larger supercell is added in each. Unless it's noted otherwise, the r²SCAN and rev-vdW-DF2 values are VASP's, shifted by our DFT code's difference from it on single points in r²SCAN. The HSE06 value comes from the same code and supercells as its levels, with no dispersion forces. The rev-vdW-DF2 value comes from single points in VASP on r²SCAN's structures and spins, at each charge within 0.5 eV of the lowest in r²SCAN. HSE06's and rev-vdW-DF2's formation energies haven't been checked against measurements. HSE06's value rests on elemental Zr, and a hybrid is poorly suited to a metal with partly filled d bands.", "r²SCAN": {"program": "VASP, shifted towards our DFT code", "charge": 1, "energy_eV": -1.11}, "HSE06": {"program": "our DFT code", "charge": 1, "energy_eV": -1.22, "by_charge_with_fermi_level_at_valence_band_top_eV": {"+1": -4.36, "0": 1.48, "−1": 7.49}}, "rev-vdW-DF2": {"program": "VASP, shifted towards our DFT code", "charge": 1, "energy_eV": -0.88}, "agreement": {"on_the_sign": "they agree", "spread_eV": 0.34, "spread_as_percent_of_the_mean_size": 32}}, "explaining_quantities": {"about": "These are for the first supercell, and the charges that came out stable, except those whose energy is only an estimate. Each functional relaxes from the last one's structure, and stops once it's predicted to gain under 8 meV more (16 in r²SCAN, after its first step), so distances may be a few hundredths of an Å off its own minimum, or still the last one's. One k-point can split bonds that should be equal, by as much as 6% for a soft centre in a narrow gap, and so a splitting of that size doesn't show a real distortion. A guest's move off its site may be false too. Orbitals are Kohn–Sham ones at the supercell's one k-point, which misses the band edges, and count from that functional's own valence-band top with no correction for the cell's charge, so they aren't transition levels. The nearest atoms needn't all be bonded.", "host_band_edges_on_r²SCAN's_structure_with_the_mean_potentials_aligned": {"r²SCAN": {"valence_band_top_eV": 0.0, "conduction_band_bottom_eV": 5.12}, "HSE06": {"valence_band_top_eV": -0.83, "conduction_band_bottom_eV": 5.42}}, "host_static_permittivity_in_r²SCAN_principal_values": [11.2, 11.2, 11.2], "r²SCAN": {"moments_and_shares": "within VASP's atomic spheres", "nearest_atoms_of_the_replaced_atom_Å": {"O": [1.92, 1.92, 1.92, 1.92, 1.92, 1.92]}, "by_charge": {"+1": {"nearest_atoms_Å": {"O": [2.07, 2.08, 2.08, 2.08, 2.08, 2.08]}, "guest_off_its_site_Å": 0.0, "largest_move_of_a_host_atom_Å": 0.16, "the_cell's_moment_μB": 0, "highest_filled_orbital": {"eV": -0.16, "percent_on_the_guest": 0}, "lowest_empty_orbital": {"eV": 5.29, "percent_on_the_guest": 5}}, "0": {"nearest_atoms_Å": {"O": [2.09, 2.09, 2.16, 2.16, 2.16, 2.16]}, "guest_off_its_site_Å": 0.0, "largest_move_of_a_host_atom_Å": 0.26, "percent_of_the_trapped_carrier_on_the_guest": 77}}}, "HSE06": {"moments_and_shares": "Hirshfeld's and Voronoi's, in our DFT code", "nearest_atoms_of_the_replaced_atom_Å": {"O": [1.93, 1.93, 1.92, 1.93, 1.93, 1.93]}, "by_charge": {"+1": {"nearest_atoms_Å": {"O": [2.06, 2.06, 2.06, 2.06, 2.06, 2.06]}, "guest_off_its_site_Å": 0.0, "largest_move_of_a_host_atom_Å": 0.14, "the_cell's_moment_μB": 0, "highest_filled_orbital": {"eV": -0.17, "percent_on_the_guest": 0}, "lowest_empty_orbital": {"eV": 6.47, "percent_on_the_guest": 1}}, "0": {"nearest_atoms_Å": {"O": [2.05, 2.05, 2.05, 2.11, 2.11, 2.11]}, "guest_off_its_site_Å": 0.1, "largest_move_of_a_host_atom_Å": 0.2, "the_cell's_moment_μB": 1, "moment_on_the_guest_μB": 0.2, "highest_filled_orbital": {"eV": 5.13, "percent_on_the_guest": 14}, "lowest_empty_orbital": {"eV": 6.46, "percent_on_the_guest": 6}}, "-1": {"nearest_atoms_Å": {"O": [2.04, 2.04, 2.04, 2.17, 2.17, 2.17]}, "guest_off_its_site_Å": 0.2, "largest_move_of_a_host_atom_Å": 0.28, "the_cell's_moment_μB": 0, "highest_filled_orbital": {"eV": 5.17, "percent_on_the_guest": 18}, "lowest_empty_orbital": {"eV": 6.57, "percent_on_the_guest": 1}}}}, "DD-RSH-CAM": {"moments_and_shares": "Hirshfeld's and Voronoi's, in our DFT code", "nearest_atoms_of_the_replaced_atom_Å": {"O": [1.92, 1.92, 1.92, 1.92, 1.92, 1.92]}, "by_charge": {"+1": {"nearest_atoms_Å": {"O": [2.05, 2.06, 2.06, 2.06, 2.06, 2.05]}, "guest_off_its_site_Å": 0.0, "largest_move_of_a_host_atom_Å": 0.14, "the_cell's_moment_μB": 0, "highest_filled_orbital": {"eV": -0.17, "percent_on_the_guest": 0}, "lowest_empty_orbital": {"eV": 8.29, "percent_on_the_guest": 1}}, "0": {"nearest_atoms_Å": {"O": [2.04, 2.04, 2.04, 2.1, 2.1, 2.1]}, "guest_off_its_site_Å": 0.1, "largest_move_of_a_host_atom_Å": 0.2, "the_cell's_moment_μB": 1, "moment_on_the_guest_μB": 0.18, "highest_filled_orbital": {"eV": 5.81, "percent_on_the_guest": 13}, "lowest_empty_orbital": {"eV": 8.27, "percent_on_the_guest": 5}}, "-1": {"nearest_atoms_Å": {"O": [2.04, 2.04, 2.04, 2.17, 2.17, 2.17]}, "guest_off_its_site_Å": 0.2, "largest_move_of_a_host_atom_Å": 0.27, "the_cell's_moment_μB": 0, "highest_filled_orbital": {"eV": 5.87, "percent_on_the_guest": 18}, "lowest_empty_orbital": {"eV": 8.37, "percent_on_the_guest": 0}}}}}, "structure": {"host": {"relaxed_in": "r²SCAN", "relaxed_by": "our DFT code", "cell": {"a": 12.01}, "sites": [["Y", "24c", 0.125, 0, 0.25], ["Al", "16a", 0, 0, 0], ["Al", "24d", 0.375, 0, 0.25], ["O", "96h", 0.0307, 0.0504, 0.649]], "starting_structure": "a measured one from the Crystallography Open Database"}, "defect_in_r²SCAN": {"supercell_vectors_Å": [[6.005, 6.005, -6.005], [6.005, 6.005, 6.005], [6.005, -6.005, -6.005]], "the_16_nearest_atoms_from_the_guest_by_charge_Å": {"+1": [["O", 0.38, -0.68, -1.92], ["O", 1.92, -0.38, 0.68], ["O", -1.92, 0.38, -0.68], ["O", -0.68, -1.92, 0.38], ["O", 0.68, 1.92, -0.38], ["O", -0.38, 0.68, 1.93], ["Al", 1.53, 0.0, -3.08], ["Al", 3.08, -1.53, 0.0], ["Al", 0.0, 3.08, -1.52], ["Al", -3.09, 1.52, 0.0], ["Al", -1.52, 0.0, 3.09], ["Al", 0.0, -3.09, 1.53], ["Y", -1.53, -0.03, -3.09], ["Y", 3.09, 1.53, 0.03], ["Y", -3.1, -1.53, -0.03], ["Y", 0.03, 3.1, 1.53]], "0": [["O", -0.7, -1.93, 0.37], ["O", 0.7, 1.93, -0.37], ["O", 0.38, -0.76, -1.99], ["O", -1.99, 0.37, -0.75], ["O", 1.99, -0.37, 0.76], ["O", -0.38, 0.76, 1.99], ["Y", -1.51, -0.03, -3.04], ["Y", 1.51, 0.03, 3.04], ["Y", 3.08, 1.51, 0.04], ["Y", -0.02, -3.07, -1.53], ["Y", 0.02, 3.07, 1.53], ["Y", -3.08, -1.51, -0.03], ["Al", -0.01, -3.08, 1.52], ["Al", 0.01, 3.08, -1.51], ["Al", 3.09, -1.52, 0.01], ["Al", -3.09, 1.52, -0.01]]}}}, "notes": {"on all the methods": ["Charges from +1 to −1 were calculated, in a supercell of 80 atoms whose images lie 10.4 Å apart. There, at one mean-value k-point, away from Γ, VASP relaxed 39 defect structures with PBEsol, and then, with r²SCAN, the best at each charge that the defect held. A relaxation stops, often at its first step in the second functional, once it is predicted to gain under 4 meV more in the first or 8 meV in the second (16 after its first step), and that gain is counted. One that runs out of steps may have up to 50 meV left. The size correction (after Kumagai and Oba) uses a static permittivity of 11.2. Of the structures in PBEsol, 12 began from random distortions on the reported site, at charges of +1, 0 and −1. Where PBEsol left other forms near the best there, the lowest few were relaxed in r²SCAN too. That stage found no clearly lower state that is counted. Each of two sites of Al had its own search through the charges. The numbers here are for the site Al1, on which the defect costs least in r²SCAN, to within 0.05 eV, at a charge of 0.", "The levels on the other site are only for information, and are from r²SCAN's energies in the first supercell, counted from HSE06's valence-band top. On Al2 it costs 1.33 eV more in mid-gap, and has (+1/0) at 5.11 eV.", "Only the nearest neighbours are listed, so longer bonds may be left out.", "An element's sites are numbered in the order in which the structure lists them.", "Every value leaves out spin–orbit coupling, which in r²SCAN hardly changes the host's gap.", "The host was relaxed with its symmetry kept. On a coarser k-mesh that both codes took, VASP's gap with the supercell's PAW files differs from our DFT code's in HSE06 by +0.012 eV (+0.2%).", "DD-RSH-CAM's share of exact exchange comes from the electronic permittivity in r²SCAN, and wasn't made self-consistent. Fitted to the screening in the random-phase approximation on r²SCAN's bands, its inverse range is 1.45 Å⁻¹.", "The search can still miss a lower structure. In 91 settled defects of a random sample, twelve further random starting structures at each charge that they held lowered the least energy at some Fermi level by over 0.1 eV in 11, in r²SCAN's first supercell. The median of those falls was 0.4 eV (17% of the gap), and the largest 1.9 eV. Counting unstable charges too, 27 of 424 states fell by over 0.1 eV. This record's values include no such further random structures.", "To scale any error here, 0.1 eV is 1.6% of this crystal's gap in HSE06. The tests and other runs of ours that the methods' notes cite mostly used earlier builds of the programs."], "on r²SCAN": ["Aligned by the mean electrostatic potential, HSE06's valence-band top lies 0.83 eV below r²SCAN's, and its conduction-band bottom 0.31 eV above r²SCAN's, whose gap is 5.12 eV with the supercell's settings. Unless it is said below, a deep level stays put while those edges move, so its depth changes by that edge's shift.", "With r²SCAN, VASP also relaxed the states that are stable or nearly so in a larger supercell, of 160 atoms whose images lie 12.0 Å apart, and corrected them likewise. That changed their energies by −0.02 eV at +1, −0.05 eV at 0 with the electron trapped and −0.07 eV at −1. The results include those changes, while the structures and the relaxation that follows a capture are the first cell's. Any other charge takes the change of the nearest one that was repeated without a trapped carrier. Counting from the valence-band top, the first cell alone gave (+1/0) at 5.35 eV.", "At the level (+1/0) the electron is localised on a single Zr (one with 6 O neighbours). Its energy is taken from the orbital that it fills, in the distorted cell with that orbital empty, since r²SCAN would spread it out, and moves with the conduction-band bottom from r²SCAN to HSE06. It isn't known whether the defect can turn negative, since no starting structure put a second electron into the first one's distortion.", "At a charge of +1, it has 6 O at 2.08 Å, where Al had 6 O at 1.92 Å. At a charge of 0 the defect has the localised electron. 77% of its orbital is on one Zr. The Zr's 6 bonds to O, of 2.08 Å, lengthen by between 0.01 and 0.09 Å.", "At a charge of 0 the defect can capture a hole from the valence-band top, which frees 5.31 eV. The atoms then move, by 1.4 amu^½ Å in mass-weighted distance, and give 1.08 eV to phonons, so the emission peaks at 4.23 eV. Of that relaxation, 0.42 eV is the correction for the cell's size, mostly for the ions' polarisation beyond it. The motion and its forces are only those within the cell. By the forces that set off that motion, the phonons' mean energy is 77 meV, and so the Huang–Rhys factor is 14. That makes the band 0.68 eV wide at half its height in the cold, and 0.72 eV at 300 K. The two states' parabolas cross 4.1 eV up, which is the classical barrier to capture without light. Any error in HSE06's gap passes into these energies. Stiff modes rule the phonons' mean energy, so the Huang–Rhys factor is a lower bound. This isn't the light of a transition within Zr's own d or f shells, which wasn't calculated. The hole is taken from its band's edge, though by this method it first traps itself in this crystal, by 0.66 eV, which would lower the zero-phonon line by as much. In our tests of an earlier version of this method in GaN, emission peaks were 0.15 to 0.9 eV too low, or 4 to 26% of its gap.", "Where Zr has a partly filled d or f shell, its levels are less sure, since r²SCAN misplaces such a shell.", "By this method an electron also traps itself in the perfect crystal, by perhaps 0.25 eV, so no more than the rest of its depth binds it to the defect.", "O₂ is taken as no richer than at 1000 K and 1 bar, and all else is at 0 K. With the Fermi level less than 3.99 eV above the valence-band top its energy is below zero, so it would form until it had pushed the Fermi level back.", "HSE06 often makes so wide a gap too narrow, by a few tenths of an eV or, in the widest, by over 2 eV, so levels may lie further from one edge or both than is given, and one just inside the true gap may be missed. The edges' error also passes into the formation energies of charged states, and of those with a shallow or localised carrier.", "The chemical potentials rest on energies at 0 K in r²SCAN, by our DFT code, of the elements, the host and any competing phases, each relaxed within its symmetry and searched for lower magnetic states in small cells. Those phases were picked from lists of known and predicted crystals by earlier calculations and learned potentials' estimates, so one may have been missed. Unmeasured cells that seem to be only the host with a little of the guest weren't counted.", "The potentials depend on a compound of which our lists have no measured structure. If it isn't really so stable, the defect would usually cost less."], "on HSE06": ["Our DFT code then relaxed the perfect cell and four of the defect's structures in HSE06, on the same lattice. The perfect cell's atoms moved by up to 0.01 Å, which gained 0.02 eV, and the defect's structures were given the same moves beforehand. The valence-band top and the gap of 6.28 eV are HSE06's by our DFT code for the crystal's own cell, whose atoms were relaxed likewise, but on a k-mesh and with its symmetry kept. That widened the gap by 0.03 eV.", "At each structure's end our DFT code searched for a lower electronic state, with the net spin free. The atoms were held in that search, so it can miss a state that is lower only once they have moved. For the states that count it found none more than 0.03 eV lower.", "With r²SCAN, VASP also relaxed the states that are stable or nearly so in a larger supercell, of 160 atoms whose images lie 12.0 Å apart, and corrected them likewise. That changed their energies by −0.02 eV at +1, −0.05 eV at 0 and −0.07 eV at −1. HSE06 wasn't run in that cell, and its energies at those charges are given the same changes. Any other charge takes the change of the nearest one that was repeated without a trapped carrier. Where its own electron is spread and not trapped, that state takes the change of the one without it.", "As the Fermi level rises through the gap, the defect's charge goes from +1 to 0, then −1. (+1/0) lies 5.84 eV above the valence-band top and 0.44 eV below the conduction-band bottom. (0/−1) lies 6.01 eV above the valence-band top and 0.28 eV below the conduction-band bottom.", "Counting from the valence-band top, the study from r²SCAN's energies, in HSE06's gap of 6.25 eV on r²SCAN's structure, has (+1/0) at 5.31 eV. That study's energy at a charge of 0 isn't plain r²SCAN's, whose self-interaction tends to spread a carrier. The trapped electron's energy is taken from its orbital, as calculated in the same structure without that carrier.", "At a charge of +1, it has 6 O at 2.06 Å, where Al had 6 O at 1.93 Å. At a charge of 0, with one unpaired electron and 67% of the atoms' spin on one Zr and three Y, it has 6 O at 2.05 to 2.11 Å, where Al had 6 O at 1.93 Å. At a charge of −1, it has 6 O at 2.04 to 2.17 Å, where Al had 6 O at 1.93 Å.", "The defect's own relaxation in HSE06 gained 0.04 eV at +1, 0.01 eV at 0 and 0.02 eV at −1. With self-interaction taken out, the study in r²SCAN traps an electron 0.94 eV from the conduction-band bottom, at a charge of 0. Methods can differ by half an eV or more on such a carrier, even on one structure.", "At a charge of 0 the defect can capture a hole from the valence-band top, which frees 5.84 eV. The atoms then move, by 2.2 amu^½ Å in mass-weighted distance, and give 1.20 eV to phonons, so the emission peaks at 4.64 eV. Of that relaxation, 0.39 eV is the correction for the cell's size, mostly for the ions' polarisation beyond it. The motion and its forces are only those within the cell. By the forces that set off that motion, the phonons' mean energy is 64 meV, and so the Huang–Rhys factor is 19. That makes the band 0.65 eV wide at half its height in the cold, and 0.71 eV at 300 K. The two states' parabolas cross 4.5 eV up, which is the classical barrier to capture without light. Any error in HSE06's gap passes into these energies. Stiff modes rule the phonons' mean energy, so the Huang–Rhys factor is a lower bound. This isn't the light of a transition within Zr's own d or f shells, which wasn't calculated. This hybrid's light, as it's calculated here, wasn't checked against measurement.", "Where Zr has a partly filled d or f shell, its levels are less sure, since its starting structures and spins come from semilocal functionals, and a hybrid too can misplace such a shell.", "No starting structure put a second electron into the first one's distortion, so a state with two may lie lower than any here, which would deepen its level or add one.", "The charge 0 is stable by only 0.08 eV, which is within this method's error, so it may not be stable at all. In the study in r²SCAN, the last electron at a charge of −1 is bound hardly more deeply, if at all, than one that traps itself in the perfect crystal, which gains perhaps 0.25 eV with its self-interaction avoided. So it may belong or pass to the host, and that charge may not be stable. HSE06 often makes so wide a gap too narrow, by a few tenths of an eV or, in the widest, by over 2 eV, so levels may lie further from one edge or both than is given, and one just inside the true gap may be missed."], "on DD-RSH-CAM": ["Our DFT code then relaxed the perfect cell and four of the defect's structures in DD-RSH-CAM, on the same lattice. The perfect cell's atoms moved by up to 0.02 Å, which gained 0.08 eV, and the defect's structures were given the same moves beforehand. The valence-band top and the gap of 8.08 eV are DD-RSH-CAM's by our DFT code for the crystal's own cell, whose atoms were relaxed likewise, but on a k-mesh and with its symmetry kept. That widened the gap by 0.01 eV. DD-RSH-CAM's share of exact exchange falls from 100% at short range to 29% at long range, which is the inverse of the crystal's electronic permittivity, and is half way between at 0.3 Å.", "At each structure's end our DFT code searched for a lower electronic state, with the net spin free. The atoms were held in that search, so it can miss a state that is lower only once they have moved. For the states that count it found none more than 0.03 eV lower.", "With r²SCAN, VASP also relaxed the states that are stable or nearly so in a larger supercell, of 160 atoms whose images lie 12.0 Å apart, and corrected them likewise. That changed their energies by −0.02 eV at +1, −0.05 eV at 0 and −0.07 eV at −1. DD-RSH-CAM wasn't run in that cell, and its energies at those charges are given the same changes. Any other charge takes the change of the nearest one that was repeated without a trapped carrier. Where its own electron is spread and not trapped, that state takes the change of the one without it.", "As the Fermi level rises through the gap, the defect's charge goes from +1 to 0, then −1. (+1/0) lies 7.13 eV above the valence-band top and 0.95 eV below the conduction-band bottom. (0/−1) lies 7.28 eV above the valence-band top and 0.80 eV below the conduction-band bottom.", "Counting from the valence-band top, the study from r²SCAN's energies, in HSE06's gap of 6.3 eV, has (+1/0) at 5.31 eV. That puts (+1/0) 0.94 eV below HSE06's conduction-band bottom. That study's energy at a charge of 0 isn't plain r²SCAN's, whose self-interaction tends to spread a carrier. The trapped electron's energy is taken from its orbital, as calculated in the same structure without that carrier.", "At a charge of +1, it has 6 O at 2.06 Å, where Al had 6 O at 1.92 Å. At a charge of 0, with one unpaired electron and 67% of the atoms' spin on one Zr and three Y, it has 6 O at 2.04 to 2.10 Å, where Al had 6 O at 1.92 Å. At a charge of −1, it has 6 O at 2.04 to 2.17 Å, where Al had 6 O at 1.92 Å.", "The defect's own relaxation in DD-RSH-CAM gained 0.05 eV at +1, 0.03 eV at 0 and 0.03 eV at −1. With self-interaction taken out, the study in r²SCAN traps an electron 0.94 eV from the conduction-band bottom, at a charge of 0. Methods can differ by half an eV or more on such a carrier, even on one structure.", "At a charge of 0 the defect can capture a hole from the valence-band top, which frees 7.13 eV. The atoms then move, by 2.4 amu^½ Å in mass-weighted distance, and give 1.31 eV to phonons, so the emission peaks at 5.82 eV. Of that relaxation, 0.40 eV is the correction for the cell's size, mostly for the ions' polarisation beyond it. The motion and its forces are only those within the cell. By the forces that set off that motion, the phonons' mean energy is 65 meV, and so the Huang–Rhys factor is 20. That makes the band 0.69 eV wide at half its height in the cold, and 0.75 eV at 300 K. The two states' parabolas cross 6.4 eV up, which is the classical barrier to capture without light. Any error in DD-RSH-CAM's gap passes into these energies. Stiff modes rule the phonons' mean energy, so the Huang–Rhys factor is a lower bound. This isn't the light of a transition within Zr's own d or f shells, which wasn't calculated. This hybrid's light, as it's calculated here, wasn't checked against measurement.", "Where Zr has a partly filled d or f shell, its levels are less sure, since its starting structures and spins come from semilocal functionals, and a hybrid too can misplace such a shell.", "No starting structure put a second electron into the first one's distortion, so a state with two may lie lower than any here, which would deepen its level or add one.", "The charge 0 is stable by only 0.08 eV, which is within this method's error, so it may not be stable at all. In the study in r²SCAN, the last electron at a charge of −1 is bound hardly more deeply, if at all, than one that traps itself in the perfect crystal, which gains perhaps 0.25 eV with its self-interaction avoided. So it may belong or pass to the host, and that charge may not be stable. In our tests on oxides of Zn, Cd or main-group metals, DD-RSH-CAM's gap was usually wider than the measured one, in nine of them by 0.7 eV on average. So this gap may be too wide, and levels may lie nearer one edge or both than is given."]}, "run_times": ["HSE06 single point, with a search for lower states, in our DFT code, 2 runs (80 atoms): 205 to 268 s each on 8 vCPUs (AMD EPYC, Intel Xeon).", "HSE06 relaxation, with a search for lower states, in our DFT code, 5 runs (80 atoms): 130 to 1,952 s each on 8 vCPUs (AMD EPYC, Intel Xeon).", "HSE06 band edges of the host in our DFT code (80 atoms): 66 s on 16 vCPUs (AMD EPYC).", "HSE06 relaxation of the host's own cell in our DFT code (80 atoms): 94 s on 8 vCPUs (AMD EPYC).", "HSE06 band edges of the host in our DFT code (80 atoms): 434 s on 8 vCPUs (Intel Xeon).", "DD-RSH-CAM single point, with a search for lower states, in our DFT code, 2 runs (80 atoms): 325 to 383 s each on 8 vCPUs (AMD EPYC, Intel Xeon).", "DD-RSH-CAM relaxation, with a search for lower states, in our DFT code, 5 runs (80 atoms): 237 to 5,531 s each on 8 vCPUs (AMD EPYC, Intel Xeon).", "DD-RSH-CAM band edges of the host in our DFT code (80 atoms): 80 s on 16 vCPUs (AMD EPYC).", "DD-RSH-CAM relaxation of the host's own cell in our DFT code (80 atoms): 570 s on 8 vCPUs (Intel Xeon).", "DD-RSH-CAM band edges of the host in our DFT code (80 atoms): 540 s on 8 vCPUs (Intel Xeon).", "HSE06 single point of a reference in our DFT code, 2 runs (1 to 2 atoms): 11 to 41 s each on 8 vCPUs (AMD EPYC).", "r²SCAN single point, with a search for lower states, in our DFT code, 3 runs (80 atoms): 51 to 123 s each on 8 vCPUs (Intel Xeon).", "r²SCAN single point of a reference in our DFT code, 2 runs (1 to 2 atoms): 3 to 8 s each on 8 vCPUs (AMD EPYC)."]}